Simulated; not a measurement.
{"material": "amorphous Ta₀.₆B₀.₄O₂.₁ on 4H-SiC", "family": "amorphous insulators on GaN and silicon carbide", "design": {"channel": "4H-SiC", "host": "Ta", "guest": "B", "share": 0.4, "nitrogen": 0}, "what": "one periodic stack of amorphous Ta₀.₆B₀.₄O₂.₁ and 4H-SiC(0001), with two interfaces", "formula": "Ta19B13C120H24O79Si120", "method": "Quenched from the melt with the learned potential PET-MAD, and partly relaxed in r²SCAN with the channel's inner planes held. The barriers use this stack's line-up, HSE06 edges for the channel, and dielectric-dependent PBE0 edges for the vibrating glass. The channel is two mirrored halves, whose backs are capped with hydrogen and face each other across a gap.", "check_against_measurements": {"summary": "Barriers for holes were compared with 18 photoemission values from three groups, mostly of simple oxides on GaN. A change of insulator within one group's values was 0.63 eV off, against 1.03 eV for predicting no change, but among the metal oxides alone it was hardly better than predicting no change. Barriers for electrons failed the same check (1.6 eV off, no better than no change), and oxynitrides, the interface's own dipole and the other properties are unchecked.", "properties": {"barrier for holes": {"bar": "missed, with an error in a change of 0.63 eV, where 0.5 was allowed and predicting no change gives 1.03", "least_change_taken_as_resolved": "0.65 eV"}}, "failed": {"barrier for electrons": "an error in a change of 1.63 eV, against a bar of 0.50 and 1.60 for predicting no change"}}, "known_limit": "Against 12 measured cases on GaN and SiC, ten of this method's conduction edges were within about 0.8 eV, as often high as low. MgO's was about 3 eV too low, and that of an oxide of Al and Ti 1.5 eV too high. So a change in the barrier for electrons between insulators was no better than predicting none.", "caveats": ["By our own rule, a cell is partly crystallised if its cations' strongest Bragg peak is over half a perfect crystal's. Glassy ones have 0.15 to 0.4 of it, and some lie between.", "The hybrid's gaps of these glasses can miss those of real films by about 2 eV either way. Silica's is 9.9 eV against a measured 8.9 (Afanas'ev and Stesmans, 2000), and MgO's barriers on GaN are 2.3 eV for holes and 0.1 for electrons, against a measured 1.2 and 2.8 (Supardan and colleagues, 2019)."], "quench_ps": 13.8, "partly_crystallised": false, "strongest_bragg_peak_of_the_cations": 0.239, "barriers_ev": {"electrons": 0.938, "holes": 2.373}, "r2scan_gap_at_one_k_point_ev": 2.97, "largest_force_left_ev_angstrom": 0.426, "structure_from_learned_potential": {"lattice_angstrom": [[9.228, 5.328, 0.0], [-9.228, 5.328, 0.0], [0.0, 0.0, 44.692]], "sites_fractional": [["Si", 0.9958, 0.4993, 0.6156], ["Si", 0.1671, 0.8366, 0.6127], ["Si", 0.002, 0.0028, 0.6124], ["Si", 0.1717, 0.3412, 0.6145], ["Si", 0.3365, 0.6726, 0.6119], ["Si", 0.3341, 0.1681, 0.6128], ["Si", 0.5008, 0.5056, 0.6125], ["Si", 0.6703, 0.8378, 0.6122], ["Si", 0.4986, 0.9973, 0.6106], ["Si", 0.6633, 0.3317, 0.6158], ["Si", 0.827, 0.6668, 0.6143], ["Si", 0.8295, 0.1618, 0.6124], ["C", 0.1639, 0.6663, 0.6001], ["C", 0.3332, 0.0016, 0.598], ["C", 0.1679, 0.1714, 0.5996], ["C", 0.3339, 0.5043, 0.5987], ["C", 0.5035, 0.8344, 0.5973], ["C", 0.5001, 0.3359, 0.6], ["C", 0.6664, 0.6704, 0.5984], ["C", 0.8362, 0.0009, 0.598], ["C", 0.6655, 0.1677, 0.5994], ["C", 0.8307, 0.4999, 0.6009], ["C", 0.9979, 0.8331, 0.5996], ["C", 0.999, 0.3337, 0.6011], ["Si", 0.1654, 0.6661, 0.5573], ["Si", 0.3331, 0.0003, 0.5564], ["Si", 0.1669, 0.1679, 0.5571], ["Si", 0.3334, 0.5007, 0.5568], ["Si", 0.5009, 0.8331, 0.556], ["Si", 0.5004, 0.3337, 0.5574], ["Si", 0.6667, 0.6675, 0.5566], ["Si", 0.8339, 0.9999, 0.5563], ["Si", 0.6665, 0.1674, 0.557], ["Si", 0.8328, 0.4998, 0.5579], ["Si", 0.9992, 0.8329, 0.5571], ["Si", 0.0, 0.3337, 0.5577], ["C", 0.1667, 0.5, 0.5429], ["C", 0.3333, 0.8333, 0.5429], ["C", 0.1667, 1.0, 0.5429], ["C", 0.3333, 0.3333, 0.5429], ["C", 0.5, 0.6667, 0.5429], ["C", 0.5, 0.1667, 0.5429], ["C", 0.6667, 0.5, 0.5429], ["C", 0.8333, 0.8333, 0.5429], ["C", 0.6667, 1.0, 0.5429], ["C", 0.8333, 0.3333, 0.5429], ["C", 0.0, 0.6667, 0.5429], ["C", 0.0, 0.1667, 0.5429], ["Si", 0.1667, 0.5, 0.5005], ["Si", 0.3333, 0.8333, 0.5005], ["Si", 0.1667, 1.0, 0.5005], ["Si", 0.3333, 0.3333, 0.5005], ["Si", 0.5, 0.6667, 0.5005], ["Si", 0.5, 0.1667, 0.5005], ["Si", 0.6667, 0.5, 0.5005], ["Si", 0.8333, 0.8333, 0.5005], ["Si", 0.6667, 1.0, 0.5005], ["Si", 0.8333, 0.3333, 0.5005], ["Si", 0.0, 0.6667, 0.5005], ["Si", 0.0, 0.1667, 0.5005], ["C", 0.1667, 0.6667, 0.4864], ["C", 0.3333, 0.0, 0.4864], ["C", 0.1667, 0.1667, 0.4864], ["C", 0.3333, 0.5, 0.4864], ["C", 0.5, 0.8333, 0.4864], ["C", 0.5, 0.3333, 0.4864], ["C", 0.6667, 0.6667, 0.4864], ["C", 0.8333, 0.0, 0.4864], ["C", 0.6667, 0.1667, 0.4864], ["C", 0.8333, 0.5, 0.4864], ["C", 0.0, 0.8333, 0.4864], ["C", 0.0, 0.3333, 0.4864], ["Si", 0.1667, 0.6667, 0.4442], ["Si", 0.3333, 0.0, 0.4442], ["Si", 0.1667, 0.1667, 0.4442], ["Si", 0.3333, 0.5, 0.4442], ["Si", 0.5, 0.8333, 0.4442], ["Si", 0.5, 0.3333, 0.4442], ["Si", 0.6667, 0.6667, 0.4442], ["Si", 0.8333, 0.0, 0.4442], ["Si", 0.6667, 0.1667, 0.4442], ["Si", 0.8333, 0.5, 0.4442], ["Si", 0.0, 0.8333, 0.4442], ["Si", 0.0, 0.3333, 0.4442], ["C", 1.0, 0.5, 0.4302], ["C", 0.1667, 0.8333, 0.4302], ["C", 0.0, 0.0, 0.4302], ["C", 0.1667, 0.3333, 0.4302], ["C", 0.3333, 0.6667, 0.4302], ["C", 0.3333, 0.1667, 0.4302], ["C", 0.5, 0.5, 0.4302], ["C", 0.6667, 0.8333, 0.4302], ["C", 0.5, 1.0, 0.4302], ["C", 0.6667, 0.3333, 0.4302], ["C", 0.8333, 0.6667, 0.4302], ["C", 0.8333, 0.1667, 0.4302], ["Si", 1.0, 0.5, 0.3878], ["Si", 0.1667, 0.8333, 0.3878], ["Si", 0.0, 0.0, 0.3878], ["Si", 0.1667, 0.3333, 0.3878], ["Si", 0.3333, 0.6667, 0.3878], ["Si", 0.3333, 0.1667, 0.3878], ["Si", 0.5, 0.5, 0.3878], ["Si", 0.6667, 0.8333, 0.3878], ["Si", 0.5, 1.0, 0.3878], ["Si", 0.6667, 0.3333, 0.3878], ["Si", 0.8333, 0.6667, 0.3878], ["Si", 0.8333, 0.1667, 0.3878], ["C", 0.1667, 0.6667, 0.3737], ["C", 0.3333, 0.0, 0.3737], ["C", 0.1667, 0.1667, 0.3737], ["C", 0.3333, 0.5, 0.3737], ["C", 0.5, 0.8333, 0.3737], ["C", 0.5, 0.3333, 0.3737], ["C", 0.6667, 0.6667, 0.3737], ["C", 0.8333, 0.0, 0.3737], ["C", 0.6667, 0.1667, 0.3737], ["C", 0.8333, 0.5, 0.3737], ["C", 0.0, 0.8333, 0.3737], ["C", 0.0, 0.3333, 0.3737], ["H", 0.1667, 0.6667, 0.3498], ["H", 0.3333, 0.0, 0.3498], ["H", 0.1667, 0.1667, 0.3498], ["H", 0.3333, 0.5, 0.3498], ["H", 0.5, 0.8333, 0.3498], ["H", 0.5, 0.3333, 0.3498], ["H", 0.6667, 0.6667, 0.3498], ["H", 0.8333, 0.0, 0.3498], ["H", 0.6667, 0.1667, 0.3498], ["H", 0.8333, 0.5, 0.3498], ["H", 0.0, 0.8333, 0.3498], ["H", 0.0, 0.3333, 0.3498], ["Si", 0.9965, 0.4993, 0.0011], ["Si", 0.1679, 0.8317, 0.0012], ["Si", 0.9983, 0.0009, 0.9999], ["Si", 0.1669, 0.3351, 0.0008], ["Si", 0.3288, 0.6693, 0.0007], ["Si", 0.3357, 0.169, 0.9999], ["Si", 0.4974, 0.5013, 0.0007], ["Si", 0.6666, 0.8346, 0.9998], ["Si", 0.4997, 0.0049, 0.9993], ["Si", 0.6685, 0.336, 0.9998], ["Si", 0.8319, 0.671, 0.9986], ["Si", 0.8356, 0.1688, 0.0005], ["C", 0.1631, 0.665, 0.0156], ["C", 0.3331, 0.0016, 0.0142], ["C", 0.1672, 0.1671, 0.0137], ["C", 0.3319, 0.5032, 0.0143], ["C", 0.4993, 0.8362, 0.0129], ["C", 0.5012, 0.3353, 0.0141], ["C", 0.6655, 0.6678, 0.0139], ["C", 0.8326, 0.001, 0.0144], ["C", 0.6679, 0.1686, 0.0138], ["C", 0.8316, 0.5039, 0.0137], ["C", 0.0004, 0.8348, 0.0132], ["C", 0.0005, 0.3346, 0.0148], ["Si", 0.1659, 0.666, 0.057], ["Si", 0.3334, 0.0005, 0.0563], ["Si", 0.1667, 0.1664, 0.0562], ["Si", 0.3329, 0.5007, 0.0564], ["Si", 0.5001, 0.8342, 0.0558], ["Si", 0.5005, 0.3337, 0.0563], ["Si", 0.6666, 0.6667, 0.0561], ["Si", 0.8331, 0.0002, 0.0564], ["Si", 0.6668, 0.1668, 0.0562], ["Si", 0.8327, 0.501, 0.0561], ["Si", 0.9998, 0.8334, 0.056], ["Si", 0.0002, 0.3335, 0.0566], ["C", 0.1667, 0.5, 0.0703], ["C", 0.3333, 0.8333, 0.0703], ["C", 0.1667, 1.0, 0.0703], ["C", 0.3333, 0.3333, 0.0703], ["C", 0.5, 0.6667, 0.0703], ["C", 0.5, 0.1667, 0.0703], ["C", 0.6667, 0.5, 0.0703], ["C", 0.8333, 0.8333, 0.0703], ["C", 0.6667, 1.0, 0.0703], ["C", 0.8333, 0.3333, 0.0703], ["C", 0.0, 0.6667, 0.0703], ["C", 0.0, 0.1667, 0.0703], ["Si", 0.1667, 0.5, 0.1127], ["Si", 0.3333, 0.8333, 0.1127], ["Si", 0.1667, 1.0, 0.1127], ["Si", 0.3333, 0.3333, 0.1127], ["Si", 0.5, 0.6667, 0.1127], ["Si", 0.5, 0.1667, 0.1127], ["Si", 0.6667, 0.5, 0.1127], ["Si", 0.8333, 0.8333, 0.1127], ["Si", 0.6667, 1.0, 0.1127], ["Si", 0.8333, 0.3333, 0.1127], ["Si", 0.0, 0.6667, 0.1127], ["Si", 0.0, 0.1667, 0.1127], ["C", 0.1667, 0.6667, 0.1268], ["C", 0.3333, 0.0, 0.1268], ["C", 0.1667, 0.1667, 0.1268], ["C", 0.3333, 0.5, 0.1268], ["C", 0.5, 0.8333, 0.1268], ["C", 0.5, 0.3333, 0.1268], ["C", 0.6667, 0.6667, 0.1268], ["C", 0.8333, 0.0, 0.1268], ["C", 0.6667, 0.1667, 0.1268], ["C", 0.8333, 0.5, 0.1268], ["C", 0.0, 0.8333, 0.1268], ["C", 0.0, 0.3333, 0.1268], ["Si", 0.1667, 0.6667, 0.169], ["Si", 0.3333, 0.0, 0.169], ["Si", 0.1667, 0.1667, 0.169], ["Si", 0.3333, 0.5, 0.169], ["Si", 0.5, 0.8333, 0.169], ["Si", 0.5, 0.3333, 0.169], ["Si", 0.6667, 0.6667, 0.169], ["Si", 0.8333, 0.0, 0.169], ["Si", 0.6667, 0.1667, 0.169], ["Si", 0.8333, 0.5, 0.169], ["Si", 0.0, 0.8333, 0.169], ["Si", 0.0, 0.3333, 0.169], ["C", 1.0, 0.5, 0.183], ["C", 0.1667, 0.8333, 0.183], ["C", 0.0, 0.0, 0.183], ["C", 0.1667, 0.3333, 0.183], ["C", 0.3333, 0.6667, 0.183], ["C", 0.3333, 0.1667, 0.183], ["C", 0.5, 0.5, 0.183], ["C", 0.6667, 0.8333, 0.183], ["C", 0.5, 1.0, 0.183], ["C", 0.6667, 0.3333, 0.183], ["C", 0.8333, 0.6667, 0.183], ["C", 0.8333, 0.1667, 0.183], ["Si", 1.0, 0.5, 0.2254], ["Si", 0.1667, 0.8333, 0.2254], ["Si", 0.0, 0.0, 0.2254], ["Si", 0.1667, 0.3333, 0.2254], ["Si", 0.3333, 0.6667, 0.2254], ["Si", 0.3333, 0.1667, 0.2254], ["Si", 0.5, 0.5, 0.2254], ["Si", 0.6667, 0.8333, 0.2254], ["Si", 0.5, 1.0, 0.2254], ["Si", 0.6667, 0.3333, 0.2254], ["Si", 0.8333, 0.6667, 0.2254], ["Si", 0.8333, 0.1667, 0.2254], ["C", 0.1667, 0.6667, 0.2395], ["C", 0.3333, 0.0, 0.2395], ["C", 0.1667, 0.1667, 0.2395], ["C", 0.3333, 0.5, 0.2395], ["C", 0.5, 0.8333, 0.2395], ["C", 0.5, 0.3333, 0.2395], ["C", 0.6667, 0.6667, 0.2395], ["C", 0.8333, 0.0, 0.2395], ["C", 0.6667, 0.1667, 0.2395], ["C", 0.8333, 0.5, 0.2395], ["C", 0.0, 0.8333, 0.2395], ["C", 0.0, 0.3333, 0.2395], ["H", 0.1667, 0.6667, 0.2634], ["H", 0.3333, 0.0, 0.2634], ["H", 0.1667, 0.1667, 0.2634], ["H", 0.3333, 0.5, 0.2634], ["H", 0.5, 0.8333, 0.2634], ["H", 0.5, 0.3333, 0.2634], ["H", 0.6667, 0.6667, 0.2634], ["H", 0.8333, 0.0, 0.2634], ["H", 0.6667, 0.1667, 0.2634], ["H", 0.8333, 0.5, 0.2634], ["H", 0.0, 0.8333, 0.2634], ["H", 0.0, 0.3333, 0.2634], ["O", 0.1342, 0.7366, 0.8743], ["O", 0.3624, 0.9322, 0.8477], ["O", 0.6537, 0.3185, 0.6519], ["O", 0.6452, 0.2788, 0.7391], ["Ta", 0.996, 0.162, 0.9344], ["O", 0.512, 0.5285, 0.6484], ["O", 0.5125, 0.0329, 0.7876], ["O", 0.2221, 0.0262, 0.8228], ["Ta", 0.7946, 0.8091, 0.9329], ["Ta", 0.1616, 0.0045, 0.6727], ["Ta", 0.5995, 0.419, 0.8218], ["O", 0.5817, 0.8322, 0.7832], ["O", 0.3559, 0.6752, 0.7383], ["B", 0.2261, 0.7227, 0.8935], ["Ta", 0.9072, 0.6393, 0.8731], ["O", 0.6003, 0.8081, 0.8495], ["O", 0.0956, 0.4358, 0.7958], ["O", 0.0533, 0.2738, 0.691], ["O", 0.9805, 0.3149, 0.9164], ["O", 0.7246, 0.5343, 0.8562], ["O", 0.3491, 0.6198, 0.7972], ["O", 0.6787, 0.8329, 0.9635], ["O", 0.0075, 0.0694, 0.7351], ["O", 0.8128, 0.7103, 0.7063], ["B", 0.144, 0.2246, 0.8581], ["O", 0.676, 0.2078, 0.9158], ["O", 0.3746, 0.0507, 0.9015], ["O", 0.8934, 0.7656, 0.8993], ["O", 0.988, 0.4905, 0.6524], ["O", 0.2407, 0.8039, 0.7864], ["O", 0.676, 0.33, 0.963], ["O", 0.8046, 0.1908, 0.8065], ["Ta", 0.851, 0.3665, 0.9331], ["O", 0.5158, 0.6624, 0.7029], ["O", 0.5885, 0.44, 0.6981], ["O", 0.2228, 0.3379, 0.7694], ["O", 0.4851, 0.9666, 0.6465], ["O", 0.3532, 0.7303, 0.8847], ["O", 0.9794, 0.4882, 0.9648], ["Ta", 0.68, 0.1892, 0.7758], ["O", 0.8397, 0.3421, 0.6939], ["O", 0.1893, 0.3247, 0.8351], ["B", 0.4329, 0.9658, 0.7065], ["B", 0.1146, 0.3683, 0.7688], ["O", 0.7529, 0.1105, 0.7468], ["O", 0.9422, 0.4029, 0.851], ["O", 0.2362, 0.1798, 0.8683], ["Ta", 0.2038, 0.1806, 0.7959], ["O", 0.5366, 0.2554, 0.8514], ["O", 0.3552, 0.1835, 0.9633], ["O", 0.6885, 0.8594, 0.65], ["Ta", 0.3592, 0.1028, 0.8602], ["O", 0.1695, 0.3261, 0.9641], ["O", 0.175, 0.8569, 0.6491], ["B", 0.2262, 0.7299, 0.9508], ["O", 0.2194, 0.1255, 0.7076], ["O", 0.6973, 0.364, 0.7968], ["O", 0.0641, 0.8499, 0.7013], ["Ta", 0.1842, 0.8124, 0.8272], ["O", 0.3488, 0.7027, 0.6481], ["B", 0.2109, 0.5602, 0.8085], ["Ta", 0.4785, 0.6561, 0.8806], ["O", 0.8281, 0.6899, 0.962], ["O", 0.0016, 0.1726, 0.8655], ["O", 0.4269, 0.9538, 0.7363], ["O", 0.4885, 0.3269, 0.9175], ["O", 0.381, 0.841, 0.6904], ["O", 0.9514, 0.5945, 0.6966], ["Ta", 0.972, 0.2755, 0.8314], ["O", 0.4119, 0.3145, 0.8071], ["O", 0.0158, 0.1224, 0.8031], ["O", 0.1803, 0.8147, 0.9651], ["O", 0.0141, 0.0068, 0.65], ["O", 0.1857, 0.6306, 0.83], ["Ta", 0.4097, 0.827, 0.7672], ["O", 0.2607, 0.5004, 0.6984], ["O", 0.4758, 0.4918, 0.9646], ["O", 0.6507, 0.6088, 0.8036], ["B", 0.1765, 0.3867, 0.6798], ["O", 0.8555, 0.9942, 0.9154], ["Ta", 0.644, 0.6219, 0.6812], ["O", 0.8546, 0.1826, 0.9639], ["B", 0.1474, 0.0906, 0.7345], ["O", 0.4842, 0.0991, 0.6937], ["O", 0.8796, 0.5067, 0.9059], ["O", 0.1726, 0.193, 0.9202], ["B", 0.3751, 0.614, 0.7125], ["O", 0.4552, 0.5401, 0.8471], ["B", 0.7592, 0.9982, 0.664], ["Ta", 0.9146, 0.1648, 0.7207], ["O", 0.3184, 0.1517, 0.6492], ["O", 0.6269, 0.7069, 0.909], ["B", 0.9288, 0.4778, 0.6803], ["O", 0.8014, 0.6644, 0.6502], ["O", 0.9824, 0.0004, 0.9633], ["O", 0.9845, 0.7412, 0.8344], ["O", 0.2072, 0.0799, 0.7605], ["B", 0.4025, 0.8367, 0.6607], ["Ta", 0.3481, 0.3608, 0.9343], ["Ta", 0.637, 0.2927, 0.6974], ["O", 0.1847, 0.6981, 0.9223], ["B", 0.9425, 0.7172, 0.7011], ["O", 0.0147, 0.3346, 0.7478], ["Ta", 0.5467, 0.6975, 0.8144], ["Ta", 0.498, 0.1601, 0.9332], ["O", 0.494, 0.0238, 0.9629], ["O", 0.3518, 0.4894, 0.9059], ["O", 0.7779, 0.0098, 0.6937], ["O", 0.8089, 0.1249, 0.6482], ["O", 0.3077, 0.678, 0.9643], ["O", 0.2029, 0.3743, 0.6502]]}, "structure_after_r2scan": {"lattice_angstrom": [[9.228, 5.328, 0.0], [-9.228, 5.328, 0.0], [0.0, 0.0, 44.692]], "sites_fractional": [["Si", 0.9975, 0.4997, 0.6152], ["Si", 0.1668, 0.8342, 0.6115], ["Si", 0.0006, 0.0004, 0.6121], ["Si", 0.1704, 0.3408, 0.6148], ["Si", 0.3367, 0.6729, 0.6121], ["Si", 0.3321, 0.1651, 0.6133], ["Si", 0.4995, 0.5033, 0.6123], ["Si", 0.6686, 0.836, 0.6114], ["Si", 0.4989, 0.9978, 0.6101], ["Si", 0.6664, 0.333, 0.6157], ["Si", 0.8258, 0.6658, 0.6144], ["Si", 0.8295, 0.1605, 0.6121], ["C", 0.1646, 0.6649, 0.5997], ["C", 0.3332, 0.001, 0.5978], ["C", 0.1671, 0.1708, 0.6], ["C", 0.3333, 0.5036, 0.599], ["C", 0.5028, 0.834, 0.597], ["C", 0.4995, 0.3335, 0.6006], ["C", 0.6653, 0.6684, 0.5982], ["C", 0.8357, 0.9995, 0.5977], ["C", 0.6662, 0.1678, 0.5992], ["C", 0.8323, 0.5007, 0.6008], ["C", 0.9971, 0.8315, 0.5994], ["C", 0.9986, 0.333, 0.6011], ["Si", 0.1657, 0.6657, 0.5571], ["Si", 0.3332, 0.0005, 0.5563], ["Si", 0.1668, 0.1679, 0.5573], ["Si", 0.3333, 0.5008, 0.5569], ["Si", 0.5007, 0.8328, 0.5558], ["Si", 0.5001, 0.333, 0.5575], ["Si", 0.6665, 0.6672, 0.5565], ["Si", 0.8339, 0.9996, 0.5561], ["Si", 0.6666, 0.1675, 0.5569], ["Si", 0.8332, 0.5001, 0.5578], ["Si", 0.9988, 0.8324, 0.557], ["Si", 0.9999, 0.3334, 0.5576], ["C", 0.1667, 0.5, 0.5429], ["C", 0.3333, 0.8333, 0.5429], ["C", 0.1667, 1.0, 0.5429], ["C", 0.3333, 0.3333, 0.5429], ["C", 0.5, 0.6667, 0.5429], ["C", 0.5, 0.1667, 0.5429], ["C", 0.6667, 0.5, 0.5429], ["C", 0.8333, 0.8333, 0.5429], ["C", 0.6667, 1.0, 0.5429], ["C", 0.8333, 0.3333, 0.5429], ["C", 0.0, 0.6667, 0.5429], ["C", 0.0, 0.1667, 0.5429], ["Si", 0.1667, 0.5, 0.5005], ["Si", 0.3333, 0.8333, 0.5005], ["Si", 0.1667, 1.0, 0.5005], ["Si", 0.3333, 0.3333, 0.5005], ["Si", 0.5, 0.6667, 0.5005], ["Si", 0.5, 0.1667, 0.5005], ["Si", 0.6667, 0.5, 0.5005], ["Si", 0.8333, 0.8333, 0.5005], ["Si", 0.6667, 1.0, 0.5005], ["Si", 0.8333, 0.3333, 0.5005], ["Si", 0.0, 0.6667, 0.5005], ["Si", 0.0, 0.1667, 0.5005], ["C", 0.1667, 0.6667, 0.4864], ["C", 0.3333, 0.0, 0.4864], ["C", 0.1667, 0.1667, 0.4864], ["C", 0.3333, 0.5, 0.4864], ["C", 0.5, 0.8333, 0.4864], ["C", 0.5, 0.3333, 0.4864], ["C", 0.6667, 0.6667, 0.4864], ["C", 0.8333, 0.0, 0.4864], ["C", 0.6667, 0.1667, 0.4864], ["C", 0.8333, 0.5, 0.4864], ["C", 0.0, 0.8333, 0.4864], ["C", 0.0, 0.3333, 0.4864], ["Si", 0.1667, 0.6667, 0.4442], ["Si", 0.3333, 0.0, 0.4442], ["Si", 0.1667, 0.1667, 0.4442], ["Si", 0.3333, 0.5, 0.4442], ["Si", 0.5, 0.8333, 0.4442], ["Si", 0.5, 0.3333, 0.4442], ["Si", 0.6667, 0.6667, 0.4442], ["Si", 0.8333, 0.0, 0.4442], ["Si", 0.6667, 0.1667, 0.4442], ["Si", 0.8333, 0.5, 0.4442], ["Si", 0.0, 0.8333, 0.4442], ["Si", 0.0, 0.3333, 0.4442], ["C", 1.0, 0.5, 0.4302], ["C", 0.1667, 0.8333, 0.4302], ["C", 0.0, 0.0, 0.4302], ["C", 0.1667, 0.3333, 0.4302], ["C", 0.3333, 0.6667, 0.4302], ["C", 0.3333, 0.1667, 0.4302], ["C", 0.5, 0.5, 0.4302], ["C", 0.6667, 0.8333, 0.4302], ["C", 0.5, 1.0, 0.4302], ["C", 0.6667, 0.3333, 0.4302], ["C", 0.8333, 0.6667, 0.4302], ["C", 0.8333, 0.1667, 0.4302], ["Si", 1.0, 0.5, 0.3878], ["Si", 0.1667, 0.8333, 0.3878], ["Si", 0.0, 0.0, 0.3878], ["Si", 0.1667, 0.3333, 0.3878], ["Si", 0.3333, 0.6667, 0.3878], ["Si", 0.3333, 0.1667, 0.3878], ["Si", 0.5, 0.5, 0.3878], ["Si", 0.6667, 0.8333, 0.3878], ["Si", 0.5, 1.0, 0.3878], ["Si", 0.6667, 0.3333, 0.3878], ["Si", 0.8333, 0.6667, 0.3878], ["Si", 0.8333, 0.1667, 0.3878], ["C", 0.1667, 0.6667, 0.3737], ["C", 0.3333, 0.0, 0.3737], ["C", 0.1667, 0.1667, 0.3737], ["C", 0.3333, 0.5, 0.3737], ["C", 0.5, 0.8333, 0.3737], ["C", 0.5, 0.3333, 0.3737], ["C", 0.6667, 0.6667, 0.3737], ["C", 0.8333, 0.0, 0.3737], ["C", 0.6667, 0.1667, 0.3737], ["C", 0.8333, 0.5, 0.3737], ["C", 0.0, 0.8333, 0.3737], ["C", 0.0, 0.3333, 0.3737], ["H", 0.1667, 0.6667, 0.3498], ["H", 0.3333, 0.0, 0.3498], ["H", 0.1667, 0.1667, 0.3498], ["H", 0.3333, 0.5, 0.3498], ["H", 0.5, 0.8333, 0.3498], ["H", 0.5, 0.3333, 0.3498], ["H", 0.6667, 0.6667, 0.3498], ["H", 0.8333, 0.0, 0.3498], ["H", 0.6667, 0.1667, 0.3498], ["H", 0.8333, 0.5, 0.3498], ["H", 0.0, 0.8333, 0.3498], ["H", 0.0, 0.3333, 0.3498], ["Si", 0.9974, 0.4967, 0.0013], ["Si", 0.1677, 0.8302, 0.0019], ["Si", 0.9998, 0.9982, 0.0006], ["Si", 0.1671, 0.3319, 0.0007], ["Si", 0.3289, 0.6676, 0.0001], ["Si", 0.3356, 0.1665, 0.0004], ["Si", 0.498, 0.4995, 0.0007], ["Si", 0.6688, 0.8311, 0.9985], ["Si", 0.4993, 0.0014, 0.9996], ["Si", 0.6683, 0.3325, 0.0002], ["Si", 0.8333, 0.6673, 0.999], ["Si", 0.8357, 0.165, 0.0006], ["C", 0.1635, 0.663, 0.0155], ["C", 0.3334, 0.9997, 0.0145], ["C", 0.1678, 0.1652, 0.0141], ["C", 0.3318, 0.5015, 0.0139], ["C", 0.501, 0.8335, 0.0122], ["C", 0.5017, 0.3336, 0.0141], ["C", 0.6663, 0.6652, 0.0137], ["C", 0.8328, 0.9978, 0.0142], ["C", 0.6681, 0.1656, 0.0139], ["C", 0.8321, 0.5007, 0.0138], ["C", 0.0005, 0.8321, 0.0137], ["C", 0.0009, 0.3317, 0.0147], ["Si", 0.1658, 0.6654, 0.0569], ["Si", 0.3334, 0.0003, 0.0565], ["Si", 0.1668, 0.1661, 0.0563], ["Si", 0.3327, 0.5005, 0.0562], ["Si", 0.5006, 0.8335, 0.0555], ["Si", 0.5006, 0.3335, 0.0563], ["Si", 0.6667, 0.6664, 0.056], ["Si", 0.8327, 0.9994, 0.0562], ["Si", 0.6668, 0.1662, 0.0562], ["Si", 0.8327, 0.5004, 0.0562], ["Si", 0.9998, 0.8329, 0.0562], ["Si", 0.0003, 0.333, 0.0566], ["C", 0.1667, 0.5, 0.0703], ["C", 0.3333, 0.8333, 0.0703], ["C", 0.1667, 1.0, 0.0703], ["C", 0.3333, 0.3333, 0.0703], ["C", 0.5, 0.6667, 0.0703], ["C", 0.5, 0.1667, 0.0703], ["C", 0.6667, 0.5, 0.0703], ["C", 0.8333, 0.8333, 0.0703], ["C", 0.6667, 1.0, 0.0703], ["C", 0.8333, 0.3333, 0.0703], ["C", 0.0, 0.6667, 0.0703], ["C", 0.0, 0.1667, 0.0703], ["Si", 0.1667, 0.5, 0.1127], ["Si", 0.3333, 0.8333, 0.1127], ["Si", 0.1667, 1.0, 0.1127], ["Si", 0.3333, 0.3333, 0.1127], ["Si", 0.5, 0.6667, 0.1127], ["Si", 0.5, 0.1667, 0.1127], ["Si", 0.6667, 0.5, 0.1127], ["Si", 0.8333, 0.8333, 0.1127], ["Si", 0.6667, 1.0, 0.1127], ["Si", 0.8333, 0.3333, 0.1127], ["Si", 0.0, 0.6667, 0.1127], ["Si", 0.0, 0.1667, 0.1127], ["C", 0.1667, 0.6667, 0.1268], ["C", 0.3333, 0.0, 0.1268], ["C", 0.1667, 0.1667, 0.1268], ["C", 0.3333, 0.5, 0.1268], ["C", 0.5, 0.8333, 0.1268], ["C", 0.5, 0.3333, 0.1268], ["C", 0.6667, 0.6667, 0.1268], ["C", 0.8333, 0.0, 0.1268], ["C", 0.6667, 0.1667, 0.1268], ["C", 0.8333, 0.5, 0.1268], ["C", 0.0, 0.8333, 0.1268], ["C", 0.0, 0.3333, 0.1268], ["Si", 0.1667, 0.6667, 0.169], ["Si", 0.3333, 0.0, 0.169], ["Si", 0.1667, 0.1667, 0.169], ["Si", 0.3333, 0.5, 0.169], ["Si", 0.5, 0.8333, 0.169], ["Si", 0.5, 0.3333, 0.169], ["Si", 0.6667, 0.6667, 0.169], ["Si", 0.8333, 0.0, 0.169], ["Si", 0.6667, 0.1667, 0.169], ["Si", 0.8333, 0.5, 0.169], ["Si", 0.0, 0.8333, 0.169], ["Si", 0.0, 0.3333, 0.169], ["C", 1.0, 0.5, 0.183], ["C", 0.1667, 0.8333, 0.183], ["C", 0.0, 0.0, 0.183], ["C", 0.1667, 0.3333, 0.183], ["C", 0.3333, 0.6667, 0.183], ["C", 0.3333, 0.1667, 0.183], ["C", 0.5, 0.5, 0.183], ["C", 0.6667, 0.8333, 0.183], ["C", 0.5, 1.0, 0.183], ["C", 0.6667, 0.3333, 0.183], ["C", 0.8333, 0.6667, 0.183], ["C", 0.8333, 0.1667, 0.183], ["Si", 1.0, 0.5, 0.2254], ["Si", 0.1667, 0.8333, 0.2254], ["Si", 0.0, 0.0, 0.2254], ["Si", 0.1667, 0.3333, 0.2254], ["Si", 0.3333, 0.6667, 0.2254], ["Si", 0.3333, 0.1667, 0.2254], ["Si", 0.5, 0.5, 0.2254], ["Si", 0.6667, 0.8333, 0.2254], ["Si", 0.5, 1.0, 0.2254], ["Si", 0.6667, 0.3333, 0.2254], ["Si", 0.8333, 0.6667, 0.2254], ["Si", 0.8333, 0.1667, 0.2254], ["C", 0.1667, 0.6667, 0.2395], ["C", 0.3333, 0.0, 0.2395], ["C", 0.1667, 0.1667, 0.2395], ["C", 0.3333, 0.5, 0.2395], ["C", 0.5, 0.8333, 0.2395], ["C", 0.5, 0.3333, 0.2395], ["C", 0.6667, 0.6667, 0.2395], ["C", 0.8333, 0.0, 0.2395], ["C", 0.6667, 0.1667, 0.2395], ["C", 0.8333, 0.5, 0.2395], ["C", 0.0, 0.8333, 0.2395], ["C", 0.0, 0.3333, 0.2395], ["H", 0.1667, 0.6667, 0.2634], ["H", 0.3333, 0.0, 0.2634], ["H", 0.1667, 0.1667, 0.2634], ["H", 0.3333, 0.5, 0.2634], ["H", 0.5, 0.8333, 0.2634], ["H", 0.5, 0.3333, 0.2634], ["H", 0.6667, 0.6667, 0.2634], ["H", 0.8333, 0.0, 0.2634], ["H", 0.6667, 0.1667, 0.2634], ["H", 0.8333, 0.5, 0.2634], ["H", 0.0, 0.8333, 0.2634], ["H", 0.0, 0.3333, 0.2634], ["O", 0.1393, 0.688, 0.8729], ["O", 0.3559, 0.9178, 0.8526], ["O", 0.6709, 0.3307, 0.6519], ["O", 0.6771, 0.2959, 0.7392], ["Ta", 0.9993, 0.1486, 0.9349], ["O", 0.5058, 0.5221, 0.6482], ["O", 0.5294, 0.0427, 0.7868], ["O", 0.2247, 0.0039, 0.8228], ["Ta", 0.8035, 0.7934, 0.9318], ["Ta", 0.1513, 0.9859, 0.6719], ["Ta", 0.5893, 0.4074, 0.8233], ["O", 0.5694, 0.8189, 0.7833], ["O", 0.3581, 0.6857, 0.7376], ["B", 0.2458, 0.7169, 0.8935], ["Ta", 0.9124, 0.6078, 0.8725], ["O", 0.5904, 0.7844, 0.8477], ["O", 0.1022, 0.418, 0.7957], ["O", 0.0703, 0.2604, 0.6937], ["O", 0.9809, 0.3007, 0.9169], ["O", 0.7298, 0.5139, 0.8559], ["O", 0.3606, 0.5556, 0.7966], ["O", 0.6871, 0.8257, 0.9622], ["O", 0.9945, 0.044, 0.734], ["O", 0.8006, 0.7055, 0.7071], ["B", 0.1419, 0.2382, 0.86], ["O", 0.6724, 0.1935, 0.9159], ["O", 0.3642, 0.0491, 0.903], ["O", 0.8996, 0.74, 0.8995], ["O", 0.9989, 0.4985, 0.6523], ["O", 0.2577, 0.8005, 0.7872], ["O", 0.674, 0.3213, 0.9632], ["O", 0.8252, 0.1985, 0.8061], ["Ta", 0.8494, 0.3478, 0.935], ["O", 0.508, 0.6594, 0.702], ["O", 0.5828, 0.4349, 0.6979], ["O", 0.2023, 0.294, 0.7672], ["O", 0.4882, 0.9712, 0.646], ["O", 0.369, 0.7155, 0.8863], ["O", 0.9804, 0.4804, 0.965], ["Ta", 0.7002, 0.1968, 0.7754], ["O", 0.8561, 0.3256, 0.692], ["O", 0.1884, 0.3666, 0.8446], ["B", 0.4426, 0.9817, 0.7056], ["B", 0.1051, 0.3386, 0.7693], ["O", 0.7466, 0.0939, 0.7459], ["O", 0.9352, 0.4216, 0.8522], ["O", 0.229, 0.18, 0.8646], ["Ta", 0.2048, 0.1474, 0.7952], ["O", 0.5241, 0.2389, 0.8521], ["O", 0.3537, 0.1801, 0.9635], ["O", 0.6842, 0.8558, 0.6491], ["Ta", 0.3456, 0.0909, 0.8614], ["O", 0.1704, 0.3186, 0.9639], ["O", 0.1752, 0.8492, 0.6479], ["B", 0.2374, 0.7446, 0.9508], ["O", 0.2115, 0.092, 0.7088], ["O", 0.6901, 0.3526, 0.7983], ["O", 0.0492, 0.8177, 0.698], ["Ta", 0.1962, 0.7869, 0.8295], ["O", 0.3508, 0.708, 0.6483], ["B", 0.2328, 0.5287, 0.8082], ["Ta", 0.4874, 0.6352, 0.8797], ["O", 0.8334, 0.6797, 0.9621], ["O", 0.9928, 0.1739, 0.8659], ["O", 0.4212, 0.9719, 0.7353], ["O", 0.495, 0.3243, 0.9184], ["O", 0.3828, 0.8546, 0.6901], ["O", 0.8985, 0.5557, 0.6957], ["Ta", 0.9769, 0.2932, 0.8349], ["O", 0.4005, 0.294, 0.8064], ["O", 0.0426, 0.13, 0.8106], ["O", 0.1788, 0.8159, 0.9658], ["O", 0.0072, 0.9961, 0.6498], ["O", 0.2237, 0.6221, 0.8271], ["Ta", 0.4208, 0.8464, 0.7651], ["O", 0.2521, 0.503, 0.6989], ["O", 0.4771, 0.4898, 0.9644], ["O", 0.6596, 0.5945, 0.8015], ["B", 0.1775, 0.3832, 0.6809], ["O", 0.868, 0.9797, 0.9143], ["Ta", 0.6353, 0.6161, 0.681], ["O", 0.8522, 0.1732, 0.9638], ["B", 0.1305, 0.0554, 0.7345], ["O", 0.5159, 0.1158, 0.693], ["O", 0.8813, 0.489, 0.9079], ["O", 0.1751, 0.1856, 0.9192], ["B", 0.3701, 0.6162, 0.7124], ["O", 0.4822, 0.5166, 0.8469], ["B", 0.7576, 0.9935, 0.663], ["Ta", 0.9123, 0.1508, 0.7201], ["O", 0.3089, 0.1401, 0.6498], ["O", 0.6345, 0.6909, 0.908], ["B", 0.9282, 0.4641, 0.6789], ["O", 0.7971, 0.6626, 0.6503], ["O", 0.9903, 0.997, 0.9639], ["O", 0.9993, 0.7248, 0.8355], ["O", 0.1798, 0.031, 0.7606], ["B", 0.4048, 0.8429, 0.6604], ["Ta", 0.3504, 0.3529, 0.9352], ["Ta", 0.6614, 0.3091, 0.6977], ["O", 0.2188, 0.7455, 0.9211], ["B", 0.9195, 0.6964, 0.6996], ["O", 0.0003, 0.314, 0.7495], ["Ta", 0.5513, 0.6793, 0.8119], ["Ta", 0.4982, 0.1539, 0.9337], ["O", 0.4913, 0.0166, 0.9632], ["O", 0.3536, 0.473, 0.9048], ["O", 0.7758, 0.0015, 0.6927], ["O", 0.8107, 0.1215, 0.6477], ["O", 0.3063, 0.6782, 0.9636], ["O", 0.1959, 0.3756, 0.6506]]}, "definitions": "The barrier for holes is the channel's valence edge less the insulator's, and that for electrons is the insulator's conduction edge less the channel's. By our own rule, the glass's valence edge passes over one filled level for every 20 anions, which in oxides usually puts it 0.2 to 0.7 eV under the highest, and with nitrogen can put it further. Its conduction edge passes over up to as many empty levels that are spread over fewer than ten atoms.", "run_times": ["r²SCAN and HSE06 on the channel's crystal (8 atoms): 8 s on 16 vCPUs (Intel Xeon).", "melt, quench and vibrations of the glass with PET-MAD, 6 runs (105 atoms): 1,685 to 2,879 s each on 4 vCPUs (AMD EPYC).", "r²SCAN relaxation of the glass in the DFT code, 6 runs (105 atoms): 260 to 585 s each on 16 vCPUs (AMD EPYC, Intel Xeon).", "levels of the glass in the DFT code, once with HSE06 and twice with dielectric-dependent PBE0, 6 runs (105 atoms): 234 to 442 s each on 16 vCPUs (AMD EPYC).", "melt and quench of the insulator on the channel with PET-MAD, 10 runs (279 atoms): 723 to 2,339 s each on 16 vCPUs (AMD EPYC, Intel Xeon).", "r²SCAN relaxation of the stack in the DFT code, 10 runs (375 atoms): 193 to 416 s each on 16 vCPUs (AMD EPYC, Intel Xeon)."]}